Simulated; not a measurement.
{"formula": "Zr2Te3", "space_group": "C2/m", "property": "plasma frequency and Fermi velocity", "method": {"name": "r²SCAN+rVV10", "program": "The DFT code and BoltzTraP2 26.3.1", "known_error": "In our tests on 28 metals, its plasma frequencies missed the measured ones by 13% in the median and were mostly too high, most of all in the magnets Fe and FeSn, at 1.7 and 2.6 times the measured."}, "notes": ["BoltzTraP2 interpolated the bands from 1720 irreducible k-points. The sums over the Fermi surface are at 300 K, without spin–orbit coupling. The plasma frequency is Drude's, unscreened. All electrons are taken to have one mean free path λ, which isn't calculated. Correlations that make electrons heavier are left out."], "structure": {"cell": {"a": 6.95, "b": 12.019, "c": 7.127, "beta": 109.07}, "sites": [["Zr", "2a", 0, 0, 0], ["Zr", "2d", 0, 0.5, 0.5], ["Zr", "4g", 0, 0.334, 0], ["Te", "4i", 0.2344, 0, 0.7376], ["Te", "8j", 0.2493, 0.1722, 0.2649]], "relaxed_in": "r²SCAN+rVV10", "starting_structure": "a calculated one from the Open Quantum Materials Database"}, "values": {"plasma_frequency_eV": 3.3, "rms_fermi_velocity_1e5_m_per_s": 4.66, "resistivity_times_mean_free_path_1e-16_ohm_m2": 22.0, "lowest_plasma_frequency_eV": 2.62, "highest_plasma_frequency_eV": 3.69, "resistivity_times_mean_free_path_along_best_axis_1e-16_ohm_m2": 18.3, "resistivity_times_mean_free_path_along_worst_axis_1e-16_ohm_m2": 31.9}, "ground_state": {"method": "r²SCAN+rVV10", "program": "dft", "energy_above_hull_meV_per_atom": 45, "magnetic_order": "none"}, "notes_on_the_results": {"notes": ["The plasma frequency is 3.69 eV along b, 3.49 at 7° from the normal to the bc plane and 2.62 at 7° from c, with a root mean square of 3.30. On their own k-mesh, these sums have 0.54 states per eV and atom at the Fermi level.", "The resistivity times λ is 18.3 × 10⁻¹⁶ Ω m² along b, 19.9 at 4° from the normal to the bc plane and 31.9 at 4° from c, with a harmonic mean of 22.0.", "The remaining notes are on the crystal's structure and ground state.", "Another structure of this formula, one from the Materials Project in space group R-3, lies 43 meV per atom below the crystal."]}, "run_times": {"this_property": ["r²SCAN+rVV10 single point with band energies, 7 runs (10 atoms, 180 k-points): from 11 s (bands at 84 k-points) to 62 s (bands at 1,720 k-points) on 16 vCPUs (AMD EPYC), summing to 3.0 min.", "BoltzTraP2, band interpolation and Boltzmann transport, 4 runs (10 atoms, 5 bands): from 3 s (84 irreducible k-points) to 15 s (1,720 irreducible k-points) on 4 vCPUs (AMD EPYC), summing to 27 s.", "Together these used 50 vCPU-minutes."]}}